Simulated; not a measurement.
{"formula": "CsK2Mo3F12", "space_group": "R-3m", "property": "magnetic ground state among collinear orders", "method": {"name": "r²SCAN+U (U = 2.7 eV on Mo)", "program": "dft", "known_error": "On oxides and halides with a U in our tests, it told rightly whether a magnet has a net moment or is an antiferromagnet in 158 of 184, missed measured ordered moments by 0.3 μB on average, and gave an order to 10 of 11 that really have none. Its competing phases and elements may have used any of our builds. Put on one zero, their energies agreed within 0.13 meV per atom in nine of ten, but about one magnetic run in fifty ended in another state."}, "notes": ["The moments are spins alone, and a site's is that within a sphere whose radius is about 0.4 of its atom's shortest bond. That holds only a third to three quarters of a 4d or 5d ion's spin.", "A label such as F1 counts that element's sites, in the structure's order.", "The gap in r²SCAN+U may be too narrow, but a U on Mo or W can also open a gap in a crystal that is really a metal."], "caution": "Some of these results are doubtful; see the notes after them.", "values": {"magnetic_order": "ferrimagnetic", "kind_of_order_is_decided_in_this_method": false, "net_moment_μB_per_formula_unit": 3.0, "magnetisation_T": 0.1, "site_moments_μB": {"Mo": [1.69, -1.69], "F1": [0.04, 0.0], "F2": [0.05, -0.05]}, "list_of_orders": [{"order": "spins opposed in 2/3 of the Mo–Mo pairs at 3.91 Å, 2/3 at 6.77 Å and 1/3 at 6.79 Å", "energy_meV_per_magnetic_atom": -1.0}, {"order": "the ground state's order (spins opposed in 2/3 of the Mo–Mo pairs at 3.91 Å, 2/3 at 6.77 Å and 2/3 at 6.79 Å)", "energy_meV_per_magnetic_atom": -1.0}, {"order": "spins opposed in 2/3 of the Mo–Mo pairs at 3.91 Å, 1/3 at 6.77 Å and 2/3 at 6.79 Å", "energy_meV_per_magnetic_atom": -0.9}, {"order": "spins opposed in 2/3 of the Mo–Mo pairs at 3.91 Å, 1/3 at 6.77 Å and 1/3 at 6.79 Å", "energy_meV_per_magnetic_atom": -0.9}, {"order": "parallel spins", "energy_meV_per_magnetic_atom": 0}]}, "structure": {"cell": {"a": 7.812, "c": 19.211}, "sites": [["Cs", "3a", 0, 0, 0], ["K", "6c", 0, 0, 0.3622], ["Mo", "9d", 0.5, 0, 0.5], ["F", "18h", 0.1293, 0.8707, 0.1446], ["F", "18h", 0.1342, 0.8658, 0.7305]], "relaxed_in": "r²SCAN+U (U = 2.7 eV on Mo)", "starting_structure": "a calculated one from the Alexandria database"}, "ground_state": {"method": "r²SCAN+U", "program": "dft", "energy_above_hull_meV_per_atom": 43}, "notes_on_the_results": {"notes": ["By their coarse meshes of k-points, the list's energies can be several meV off.", "The magnetic order is undecided, since the lowest states are too close to rank with confidence. One of them has opposed spins and no net moment, and the values are for another. Spins are opposed in 2/3 of the Mo–Mo pairs at 3.91 Å.", "This is the lowest state found from seven collinear starts. The list's distances and energies, per Mo, are from rougher runs with fewer k-points, on the structure relaxed from parallel spins. With the full k-points, and relaxed only where that promised a gain, this state lies 1.0 meV per Mo below parallel spins. Relaxing this order promised next to no gain, so its structure is the one to which the parallel start relaxed. The gap depends on the order: in r²SCAN+U and on the same k-points, another state, with opposed spins and no net moment, has a gap that is 0.28 eV wider. The list leaves out further states, from 0.0 up."]}}